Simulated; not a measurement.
{"formula": "CaNiGe2", "space_group": "Immm", "property": "relaxed structure and formation energy", "method": {"name": "r²SCAN", "program": "dft", "known_error": "On alloys and other crystals with few anions or none in our tests, it missed measured formation enthalpies by 0.05 eV per atom and volumes by 1.5% on average. Its competing phases and elements may have used any of our builds. Put on one zero, their energies agreed within 0.13 meV per atom in nine of ten, but about one magnetic run in fifty ended in another state."}, "notes": ["A learned potential took the relaxation's first steps, and DFT finished it. No distortion of lower symmetry was looked for, except any that an order of spins or orbitals brings, so the crystal may be unstable against one.", "The hull is built from a list of measured and predicted phases of these elements, in the same method. Most of those were relaxed by a learned potential and then loosely by DFT, which in a few left the potential's cell as it was.", "In our tests the cohesive energies of 22 transition metals missed by 0.4 eV per atom on average, and a compound carries its elements' errors in proportion.", "The states at the Fermi level are averaged over about 0.1 eV.", "A label such as Ca1 counts that element's sites, in the structure's order.", "The formation energy is relative to fcc Ca, ferromagnetic fcc Ni and diamond Ge."], "values": {"formation_energy_eV_per_atom": -0.529, "energy_above_hull_meV_per_atom": 41, "cohesive_energy_eV_per_atom": 4.15, "band_gap_eV": 0.0, "states_at_fermi_level_per_eV_per_atom": 0.34, "unenhanced_sommerfeld_coefficient_mJ_per_K2_per_mol_of_atoms": 0.79, "density_g_per_cm3": 5.66, "volume_Å3_per_atom": 17.91, "magnetic_order": "none", "dimensions_of_bonding": 3, "is_polar": false, "nearest_neighbours_Å": {"Ni–Ge": 2.38, "Ca–Ge": 2.92}, "neighbours": {"Ca1": "10 Ge (2 at 3.16, 4 at 3.21 and 4 at 3.36 Å) and 4 Ni at 3.17 Å", "Ca2": "9 Ge at 2.92 to 3.29 Å and 6 Ni (2 at 3.13 and 4 at 3.14 Å)", "Ni": "5 Ge (3 at 2.38, 1 at 2.42 and 1 at 2.58 Å) and 5 Ca (1 at 3.13, 2 at 3.14 and 2 at 3.17 Å)", "Ge1": "2 Ni at 2.38 Å (130° apart), 1 Ge at 2.67 Å and 5 Ca (1 at 3.29 and 4 at 3.36 Å) [4 more Ge at 3.03 Å]", "Ge2": "2 Ni at 2.42 Å, 1 Ge at 2.43 Å and 6 Ca (2 at 2.92 and 4 at 3.21 Å)", "Ge3": "3 Ni (2 at 2.38 and 1 at 2.58 Å), 1 Ge at 2.67 Å and 4 Ca (1 at 2.96, 2 at 2.98 and 1 at 3.16 Å) [2 more Ge at 3.03 Å]"}, "shortest_distances_of_other_pairs_Å": {"Ni–Ni": 3.79, "Ca–Ca": 3.82}, "lowest_mixture_of_other_formulas": [{"formula": "CaNi2Ge2", "space_group": "I4/mmm", "share_of_atoms": 0.625, "formation_energy_eV_per_atom": -0.557, "structure_is_from": "the Materials Project"}, {"formula": "CaGe2", "space_group": "R-3m", "share_of_atoms": 0.375, "formation_energy_eV_per_atom": -0.56, "structure_is_from": "the Materials Project"}], "energy_above_that_mixture_meV_per_atom": 30}, "structure": {"cell": {"a": 4.265, "b": 8.58, "c": 15.66}, "sites": [["Ca", "4g", 0, 0.2411, 0], ["Ca", "4i", 0, 0, 0.2048], ["Ni", "8l", 0, 0.2507, 0.3499], ["Ge", "4i", 0, 0, 0.4146], ["Ge", "4j", 0.5, 0, 0.0776], ["Ge", "8l", 0, 0.3445, 0.1937]], "relaxed_in": "r²SCAN", "before_relaxation": {"source": "a guess, made by putting other elements into another crystal's structure, and relaxing or resizing it with learned potentials", "space_group": "Immm", "cell": {"a": 4.273, "b": 8.555, "c": 15.736}, "sites": [["Ca", "4g", 0, 0.2398, 0], ["Ca", "4i", 0, 0, 0.2038], ["Ni", "8l", 0, 0.2504, 0.3497], ["Ge", "4i", 0, 0, 0.413], ["Ge", "4j", 0.5, 0, 0.0769], ["Ge", "8l", 0, 0.3443, 0.1942]]}}, "notes_on_the_results": {"notes": ["The crystal lies 41 meV per atom above another structure of this formula, one from the Materials Project in space group Cmcm. That structure has a formation energy of −0.570 eV per atom and 18.2 Å³ per atom, and is listed with 8 atoms in its primitive cell. On its own mesh of k-points, that structure's gap is zero in r²SCAN. The Materials Project or the COD lists a sample in that space group.", "The relaxed crystal is itself among the listed phases, one built by analogy with a form of CaPtGe₂.", "No lower state came from starting with parallel or opposed spins."]}, "run_times": {"relaxation_and_ground_state": ["The learned potential PET-OMat, first guess at the structure, which DFT may not use (16 atoms): 9 s on 4 vCPUs (AMD EPYC).", "r²SCAN single point, 3 runs (16 atoms): from 27 s (128 k-points, light settings) to 47 s (40 k-points, spin-polarised) on 4 vCPUs (Intel Xeon), summing to 1.9 min.", "r²SCAN single point, 9 runs: from 13 s (16 atoms, 135 k-points, spin-polarised, light settings) to 36 s (32 atoms, 64 k-points, spin-polarised, light settings) on 16 vCPUs, summing to 3.8 min.", "r²SCAN relaxation, 2 runs (16 atoms): 16 s (384 k-points, 4 steps) and 24 s (135 k-points, 5 steps) on 16 vCPUs.", "r²SCAN single point with band energies (16 atoms, 192 k-points, bands at 176 k-points): 57 s on 16 vCPUs (Intel Xeon).", "Together these used 95 vCPU-minutes."]}}